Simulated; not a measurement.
{"guest": "As", "face": "θ-CuAl₂(001)", "about": "As in place of Al, from the face inwards. That bears on whether it gathers at the face of a growing film of CuAl2, or is buried in it. The face was cut from the crystal with a = 6.04, c = 4.87 Å, with Al outermost.", "method": "Plane-wave PAW DFT in VASP 6.6.1, with its usual datasets at 450 eV. rev-vdW-DF2 made the structures, from the proposals of the learned potential PET-MAD. RPBE, BEEF-vdW and r²SCAN+rVV10 are single points on those, with all lengths scaled to each one's own lattice. The face is an ideal one, in a small cell with no other defect, and energies are electronic unless they say otherwise. The slab is Al48Cu20, 11.9 Å thick with its lowest 24 atoms held, in a cell of 0.73 nm² by 25.7 Å. Its k-mesh is 3×3 for structures and 4×4 shifted for energies, which are extrapolated from a Gaussian smearing of 0.2 eV, and have a dipole correction. The slab's runs have no spin, and each state was tested for a magnet from one start in rev-vdW-DF2. Against rev-vdW-DF2's, lengths are +1.1% in RPBE, +0.4% in BEEF-vdW, -1.1% in r²SCAN+rVV10. The guest is counted from AsH3 less 3/2 H2, in the gas, and the atom that it replaces from solid Al, which needn't be in equilibrium with this compound.", "search": "One Al atom was replaced in each of 3 of its planes. At each site, PET-MAD relaxed 32 starts up to 1.5 Å off the site, and DFT the lowest one or two that stayed within 2.4 Å of it and left the other atoms on theirs. Any structure in which whole planes of the film had slid was set aside, even if lower, since these values are for the unfaulted film. The guest may be lower between the atoms, on top of the face, or where a neighbour has filled the site, none of which is sought here, and nor is any barrier.", "known_errors": ["Our check against measurements, mostly quoted ones, had only lone atoms in pure metals, with no halogen and only two on a lattice site. It added the interstitials' zero-point energies. For the deepest H's energy against the enthalpy of solution in the bulk, in 14 cases (H), rev-vdW-DF2 was off by a mean 0.11 eV (24% of their mean size), and by 21% in the changes between them, which met our mark. The first figure is 42% in RPBE, 52% in BEEF-vdW and 23% in r²SCAN+rVV10. For the face's state against the deepest, beside the enthalpy of segregation, in 15 cases (C, S, Si and H), rev-vdW-DF2 was off by a mean 0.29 eV (23% of their mean size), and by 56% in the changes between them, which missed our mark. The first figure is 25% in RPBE, 25% in BEEF-vdW and 30% in r²SCAN+rVV10. Those on a lattice site were off by 0.70 eV (50%) and 0.75 eV (79%), against measurements that we had marked beforehand as weak.", "In random samples, the differences between a case's states and tops moved by a mean 0.01 eV (1% of their mean size) and at most 0.10 eV, in 174 cases, with two more k-points each way in rev-vdW-DF2. Lone atoms' formation energies then moved by a mean 0.01 eV (1% of their mean size) and at most 0.14 eV, in 171 cases. The Bader charges' grid wasn't tested.", "Our DFT code, a second code with its own datasets, differed on the energies between states and tops by a mean 0.02 eV (1% of their mean size) and at most 0.14 eV, in 122 cases, and in r²SCAN+rVV10 by a mean 0.02 eV (1% of their mean size) and at most 0.15 eV, in 122 cases. It didn't repeat the formation energies.", "On lattice sites, a larger slab moved those differences in rev-vdW-DF2 by a mean 0.11 eV (13% of their mean size) and at most 0.53 eV, in 18 cases, and the formation energies by a mean 0.09 eV (5% of their mean size) and at most 0.59 eV, in 20 cases.", "Between the atoms, a larger slab moved those differences in rev-vdW-DF2 by a mean 0.08 eV (4% of their mean size) and at most 0.37 eV, in 9 cases, and the formation energies by a mean 0.05 eV (4% of their mean size) and at most 0.20 eV, in 9 cases.", "With three times the starts, on the same potential, 1 of 119 states and 1 of 15 tops were new or over 0.05 eV lower."], "sites": [{"site_under_the_outermost_atoms_Å": 0.0, "the_guest_lies": "in the site", "formation_energy_eV": {"rev-vdW-DF2": -1.04, "RPBE": -0.64, "BEEF-vdW": -0.98, "r²SCAN+rVV10": -0.83, "range": "0.40 eV, 46% of their mean size", "signs": "agree"}, "energy_over_that_at_4.7_Å_eV": {"rev-vdW-DF2": -0.74, "RPBE": -0.86, "BEEF-vdW": -0.87, "r²SCAN+rVV10": -0.87, "range": "0.13 eV, 16% of their mean size", "signs": "agree"}, "in_rev-vdW-DF2": {"move_off_the_site_Å": 0.5, "height_over_the_clean_face's_outermost_atoms_Å": 0.35, "nearest_neighbours_Å": {"Cu": [2.53, 2.54], "Al": [2.65, 2.8, 3.01, 3.02]}, "bader_charge_e": -0.76, "largest_move_of_a_film_atom_Å": 0.41, "it_and_its_neighbours_Å": "As 0.00 0.00 0.35; Cu -0.49 -2.13 -0.93; Cu -0.49 2.14 -0.92; Al 2.60 0.00 -0.15; Al -1.21 0.00 -2.18; Al -2.69 1.31 0.03; Al -2.69 -1.33 0.04"}}, {"site_under_the_outermost_atoms_Å": 2.3, "the_guest_lies": "in the site", "formation_energy_eV": {"rev-vdW-DF2": -0.25, "RPBE": 0.28, "BEEF-vdW": -0.06, "r²SCAN+rVV10": 0.14, "range": "0.53 eV, 290% of their mean size", "signs": "differ"}, "energy_over_that_at_4.7_Å_eV": {"rev-vdW-DF2": 0.04, "RPBE": 0.06, "BEEF-vdW": 0.05, "r²SCAN+rVV10": 0.1, "range": "0.06 eV, of values near zero", "signs": "agree"}, "in_rev-vdW-DF2": {"move_off_the_site_Å": 0.09, "height_over_the_clean_face's_outermost_atoms_Å": -2.2, "nearest_neighbours_Å": {"Cu": [2.6, 2.61, 2.69, 2.69], "Al": [2.63, 2.77, 3.0, 3.01, 3.02, 3.17, 3.17]}, "bader_charge_e": -0.86, "largest_move_of_a_film_atom_Å": 0.21, "it_and_its_neighbours_Å": "As 0.00 0.00 -2.20; Cu -0.84 2.14 -3.43; Cu -0.84 -2.14 -3.43; Al 2.63 0.00 -2.27; Cu -0.87 -2.19 -0.91; Cu -0.88 2.19 -0.91; Al -1.53 0.00 0.11; Al 1.25 -1.37 0.16; Al 1.25 1.38 0.17; Al -1.66 0.00 -4.73; Al 1.32 1.35 -4.74; Al 1.32 -1.35 -4.74"}}, {"site_under_the_outermost_atoms_Å": 4.7, "the_guest_lies": "in the site", "formation_energy_eV": {"rev-vdW-DF2": -0.29, "RPBE": 0.22, "BEEF-vdW": -0.11, "r²SCAN+rVV10": 0.04, "range": "0.51 eV, 309% of their mean size", "signs": "differ"}, "in_rev-vdW-DF2": {"move_off_the_site_Å": 0.08, "height_over_the_clean_face's_outermost_atoms_Å": -4.69, "nearest_neighbours_Å": {"Cu": [2.6, 2.6, 2.64, 2.64], "Al": [2.62, 2.92, 2.95, 3.08, 3.08, 3.13, 3.13]}, "bader_charge_e": -0.79, "largest_move_of_a_film_atom_Å": 0.11, "it_and_its_neighbours_Å": "As 0.00 0.00 -4.69; Cu 0.86 2.15 -5.87; Cu 0.86 -2.15 -5.87; Al -2.62 0.00 -4.66; Cu 0.86 -2.15 -3.44; Cu 0.86 2.15 -3.43; Al 1.66 0.00 -7.09; Al 1.66 0.00 -2.25; Al -1.29 1.38 -7.13; Al -1.29 -1.38 -7.13; Al -1.29 -1.36 -2.19; Al -1.29 1.36 -2.19"}}], "doubts": ["Some of these results are doubtful; see the notes after them."], "notes_on_the_results": {"doubts": ["The state at 2.3 Å isn't the lowest that was found. A structure with the guest over 2.4 Å from the site lies 0.16 eV lower, in rev-vdW-DF2 on the structures' mesh, and such structures weren't sought for themselves."]}, "run_times": ["a search with the learned potential PET-MAD, 4 runs (68 atoms): 53 to 94 s each on 16 vCPUs (AMD EPYC, Intel Xeon).", "rev-vdW-DF2 single point on a slab in our DFT code, 4 runs (68 atoms): 57 to 111 s each on 16 vCPUs (Intel Xeon).", "r²SCAN+rVV10 single point on a slab in our DFT code, 4 runs (68 atoms): 176 to 229 s each on 16 vCPUs (Intel Xeon)."]}